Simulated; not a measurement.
{"formula": "Ba3Dy2P4S16", "space_group": "Pbcn", "property": "relaxed structure and ground state", "method": {"name": "r²SCAN", "program": "our DFT code", "in_general": "The crystal is relaxed with density functional theory in our DFT code, a plane-wave PAW code, using r²SCAN, a meta-GGA functional, with spin. DFT starts from a learned potential's guess (PET-MAD or PET-OMat) where that lies near the starting structure, and from the starting structure too where the guess goes far. A few collinear magnetic orders are tried wherever a moment survives, and the relaxation keeps the starting symmetry unless such an order lowers it. All this is at 0 K, for perfectly ordered crystals, without zero-point energy, spin–orbit coupling, a Hubbard U or long-range dispersion forces.", "caveats": ["Holding 4f in the core leaves false steps in formation energy. Beyond La's own error against measurement, our sesquioxides in plain r²SCAN are bound too weakly by 0.4 eV for each Pr, 0.25 for Nd and 0.1 for Sm, and too strongly by up to 0.1 for Tb to Er and 0.2 for Tm.", "The steps are smaller in alloys. The energy above competing phases mostly cancels these steps. A frozen 4f shell overstates the lanthanides' contraction. In our r²SCAN tests against measured cells, insulators' volumes were typically 2% too large with Pr or Nd and 1 to 2% too small with Dy to Tm, against 0.5% too large with Y, La or Lu.", "Our PAW files hold the 4f electrons of Dy in the core, as those of a trivalent ion, so its 4f moments and levels are left out unless a method treats that shell by name."]}, "notes": ["Dy is calculated as trivalent, with its 4f electrons held in the core, so their moment and levels are left out. Its PAW file is pslibrary's, regenerated by Quantum ESPRESSO 7.5's atomic code with an added f projector that was set by agreement with VASP.", "Holding 4f in the core leaves false steps in formation energy. Beyond La's own error against measurement, our sesquioxides in plain r²SCAN are bound too weakly by 0.4 eV for each Pr, 0.25 for Nd and 0.1 for Sm, and too strongly by up to 0.1 for Tb to Er and 0.2 for Tm. Gd's and Lu's, with 4f in the valence, are 0.15 and 0.2 too weak on that scale. The steps are smaller in alloys. The energy above competing phases mostly cancels these steps. A frozen 4f shell overstates the lanthanides' contraction. In our r²SCAN tests against measured cells, insulators' volumes were typically 2% too large with Pr or Nd and 1 to 2% too small with Dy to Tm, against 0.5% too large with Y, La or Lu."], "structure": {"cell": {"a": 19.276, "b": 10.348, "c": 12.7}, "sites": [["Ba", "4c", 0, 0.117, 0.25], ["Ba", "8d", 0.2271, 0.2106, 0.6083], ["Dy", "8d", 0.0733, 0.372, 0.8875], ["P", "8d", 0.1025, 0.4954, 0.1399], ["P", "8d", 0.131, 0.0632, 0.9515], ["S", "8d", 0.0166, 0.388, 0.0992], ["S", "8d", 0.0322, 0.1201, 0.9149], ["S", "8d", 0.0685, 0.3206, 0.6696], ["S", "8d", 0.1469, 0.07, 0.1121], ["S", "8d", 0.15, 0.1145, 0.3941], ["S", "8d", 0.1517, 0.4341, 0.2694], ["S", "8d", 0.1673, 0.4949, 0.5144], ["S", "8d", 0.1915, 0.2087, 0.8861]], "relaxed_in": "r²SCAN", "starting_structure": "a measured one from the Crystallography Open Database", "before_relaxation": {"space_group": "Pbcn", "cell": {"a": 19.112, "b": 10.265, "c": 12.602}, "sites": [["Ba", "4c", 0, 0.1194, 0.25], ["Ba", "8d", 0.2277, 0.2107, 0.6114], ["Dy", "8d", 0.0734, 0.3718, 0.887], ["P", "8d", 0.1025, 0.495, 0.1398], ["P", "8d", 0.1312, 0.0615, 0.9513], ["S", "8d", 0.0157, 0.3867, 0.0996], ["S", "8d", 0.0315, 0.1185, 0.9146], ["S", "8d", 0.0692, 0.3189, 0.6683], ["S", "8d", 0.1469, 0.0691, 0.1131], ["S", "8d", 0.1502, 0.1175, 0.3944], ["S", "8d", 0.1525, 0.433, 0.2695], ["S", "8d", 0.1681, 0.4938, 0.514], ["S", "8d", 0.1925, 0.207, 0.8854]]}}, "values": {"volume_Å3_per_atom": 25.33, "density_g_per_cm3": 3.6, "band_gap_eV": 2.74, "least_direct_gap_eV": 2.75, "magnetic_order_without_4f_moments": "none"}, "measured": ["The calculation began from the structure of COD 4000670 (Klawitter et al., Chemistry of Materials, 2005, doi:10.1021/cm051860n)."], "notes_on_the_results": {"notes": ["Relaxed Ba₃Dy₂P₄S₁₆: space group Pbcn, 100 atoms in the primitive cell, 25.33 Å³ per atom, 3.60 g/cm³", "Neighbours: Ba1 has 8 S at 3.28 to 3.42 Å [distorted BaS₈ cube]. Ba2 has 9 S at 3.25 to 3.59 Å. Dy has 8 S at 2.75 to 3.03 Å. P1 and P2 have 4 S at 2.00 to 2.08 Å. S1 and S3 have 1 P at 2.05 to 2.06 Å, 2 Dy at 2.82 to 3.03 Å and 1 Ba at 3.35 to 3.41 Å. S2 and S6 have 1 P at 2.00 to 2.05 Å, 1 Dy at 2.75 to 2.93 Å and 1 Ba at 3.28 to 3.45 Å. S4 has 1 P at 2.06 Å and 3 Ba (1 at 3.29, 1 at 3.32 and 1 at 3.36 Å). S5 has 1 P at 2.01 Å and 2 Ba at 3.26 and 3.42 Å. S7 and S8 have 1 P at 2.03 to 2.08 Å, 1 Dy at 2.79 to 2.84 Å and 2 Ba at 3.25 to 3.59 Å. The shortest Ba–P distance is 3.90 Å.", "Formation energy: −1.386 eV per atom, from bcc Ba (space group Im-3m), hcp Dy (space group P6_3/mmc; taken without spin, though weak 5d moments would lower it by about 20 meV per atom), black P (space group Cmce; measured enthalpies usually start from red P or else from white P, which lies higher) and orthorhombic S₈ (space group Fddd).", "Magnetism: no moments survive from a start with parallel spins. Dy's 4f moment is left out, since its 4f electrons are held in the core.", "Band gap (r²SCAN): 2.74 eV, indirect, from Γ to a point near k = (0.03, 0.27, 0.27). At their nearest, the two edges' k-points lie 0.21 Å⁻¹ apart. The least direct gap is 2.75 eV, at a point near k = (0, 0, 0.17). Here k is in the reciprocal axes of the conventional cell."]}, "run_times": {"this_calculation": ["The learned potential PET-OMat, first guess at the structure, which DFT may not use (100 atoms): 16 s on 4 vCPUs (AMD EPYC).", "Our DFT code, r²SCAN single point, 2 runs (100 atoms): 45 s (4 k-points, spin-polarised) and 56 s (18 k-points) on 16 vCPUs (Intel Xeon).", "Our DFT code, r²SCAN relaxation (100 atoms, 4 k-points, 6 steps): 50 s on 16 vCPUs (AMD EPYC).", "Our DFT code, r²SCAN single point with band energies, 3 runs (100 atoms, 4 k-points): from 55 s (bands at 17 k-points) to 1.8 min (bands at 36 k-points) on 16 vCPUs (AMD EPYC), summing to 3.9 min.", "Together these used 1.7 vCPU-hours."]}}